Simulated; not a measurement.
{"formula": "BaIrO3", "space_group": "Pm-3m", "property": "a calculation that gave no result", "of": "relaxed structure and ground state", "method": {"name": "vdW-DF2", "program": "VASP 6.6.1", "in_general": "The crystal is relaxed with density functional theory in VASP, a plane-wave PAW code, using vdW-DF2, a nonlocal van der Waals functional, with spin. DFT starts from a learned potential's guess (PET-MAD or PET-OMat) where that lies near the starting structure, and from the starting structure too where the guess goes far. A few collinear magnetic orders are tried wherever a moment survives, and the relaxation keeps the starting symmetry unless such an order lowers it. All this is at 0 K, for perfectly ordered crystals, without zero-point energy, spin–orbit coupling or a Hubbard U. VASP gives the energies, forces and stresses, and our own optimiser moves the atoms and the cell, with the stress corrected for the finite cutoff."}, "notes": ["Its times may leave out other runs that it had begun."], "structure": {"relaxed_in": null, "starting_structure": "a calculated one from the Materials Project", "before_relaxation": {"space_group": "Pm-3m", "cell": {"a": 4.077}, "sites": [["Ba", "1a", 0, 0, 0], ["Ir", "1b", 0.5, 0.5, 0.5], ["O", "3c", 0, 0.5, 0.5]]}}, "notes_on_the_results": {"notes": ["The electrons settled in another state when the bands were calculated."]}, "run_times": {"this_calculation": ["The learned potential PET-MAD, first guess at the structure, which DFT may not use (5 atoms): 11 s on 4 vCPUs (AMD EPYC).", "VASP, vdW-DF2 single point, 15 runs: from 18 s (5 atoms, 54 k-points, spin-polarised, light settings) to 3.7 min (10 atoms, 128 k-points, spin-polarised, light settings) on 16 vCPUs, summing to 13 min.", "The learned potential PET-OMat, finite-difference Hessian to precondition DFT's relaxation, 5 runs: from 7 s (5 atoms) to 10 s (10 atoms) on 4 vCPUs (AMD EPYC), summing to 43 s.", "VASP, vdW-DF2 relaxation, 6 runs (spin-polarised): from 98 s (5 atoms, 7×7×7 k-mesh, 3 steps) to 5.3 min (10 atoms, 150 k-points, 4 steps) on 16 vCPUs, summing to 19 min.", "VASP, vdW-DF2 single point with band energies, 2 runs (5 atoms, 686 k-points, bands at 78 k-points, spin-polarised): 77 to 84 s each on 16 vCPUs (AMD EPYC).", "Together these used 9.3 vCPU-hours."]}}